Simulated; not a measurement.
{"formula": "C22H36N4O12", "space_group": "P-1", "property": "orbital make-up of the electronic states", "method": {"name": "r²SCAN+rVV10, with Löwdin's projections of the states", "program": "our DFT code", "known_error": "In our tests on 61 crystals, our DFT code and VASP agreed within 0.05 eV on a centre and 1 point on a share nine times in ten, but another choice of orbitals often changes a share by 10 to 60% of itself, and typically moves a centre by 0.1 eV, or by 0.3 for an early metal's d and 0.7 for a metal's p."}, "notes": ["Our DFT code projects the states on free atoms' orbitals, made orthogonal by Löwdin's method, and our own script averages over energy, so counts and shares are approximate.", "A shell's centre is the mean energy of the middle 80% of its filled states, over all its element's atoms, and its marks are the means around their 10% and 90% points. Its count includes its share of the bonds, so a formally empty shell has one too.", "Energies are from the valence-band top, and states are counted down to −12 eV. A shell may have gaps between its marks, so its centre is a mean and needn't be a level. Weight in a distant band can pull a mark far out, and the centre too.", "The shares of the highest filled and the lowest empty state are means over any states that are degenerate with them. Those within 0.3 eV can differ, since a flatter band nearby can outweigh that state.", "The rest of the states lies in shells that aren't named, such as most elements' outer s, or in no orbital, as between the atoms.", "The remaining notes are on the crystal's structure and ground state.", "In a crystal of molecules, the gap in r²SCAN+rVV10 was typically 35 to 45% narrower than by G₀W₀ in our tests."], "caution": "Some of these results are doubtful; see the notes after them.", "values": {"filled_shells": {"C 2p": {"electrons_per_atom": 2.7, "centre_eV": -5.05, "lower_mark_eV": -9.0, "upper_mark_eV": -1.9}, "H 1s": {"electrons_per_atom": 0.7, "centre_eV": -5.68, "lower_mark_eV": -10.6, "upper_mark_eV": -3.1}, "O 2p": {"electrons_per_atom": 4.7, "centre_eV": -2.79, "lower_mark_eV": -7.0, "upper_mark_eV": -0.3}, "N 2p": {"electrons_per_atom": 3.5, "centre_eV": -6.71, "lower_mark_eV": -10.9, "upper_mark_eV": -2.6}}, "shares_within_0.3_eV_of_the_valence_band_top_percent": {"O 2p": 84, "C 2p": 8, "N 2p": 4, "H 1s": 1, "the rest": 3}, "shares_within_0.3_eV_of_the_conduction_band_bottom_percent": {"C 2p": 69, "O 2p": 27, "H 1s": 1, "the rest": 3}, "shares_of_the_highest_filled_state_percent": {"O 2p": 77, "C 2p": 12, "N 2p": 6, "H 1s": 1, "the rest": 3}, "shares_of_the_lowest_empty_state_percent": {"C 2p": 69, "O 2p": 26, "H 1s": 1, "the rest": 4}}, "structure": {"cell": {"a": 6.67, "b": 8.684, "c": 11.016, "alpha": 102.12, "beta": 90.93, "gamma": 92.61}, "sites": [["C", "2i", 0.0017, 0.3184, 0.1277], ["C", "2i", 0.075, 0.4998, 0.5407], ["C", "2i", 0.0961, 0.5311, 0.875], ["C", "2i", 0.0921, 0.0669, 0.6421], ["C", "2i", 0.1518, 0.3091, 0.207], ["C", "2i", 0.2441, 0.6195, 0.5569], ["C", "2i", 0.2447, 0.1585, 0.2151], ["C", "2i", 0.2844, 0.0822, 0.8382], ["C", "2i", 0.4241, 0.1902, 0.9316], ["C", "2i", 0.4271, 0.1968, 0.672], ["C", "2i", 0.4317, 0.6962, 0.236], ["H", "2i", 0.0449, 0.9543, 0.3104], ["H", "2i", 0.0563, 0.7873, 0.937], ["H", "2i", 0.0597, 0.1354, 0.5724], ["H", "2i", 0.0733, 0.4149, 0.6001], ["H", "2i", 0.1434, 0.0578, 0.881], ["H", "2i", 0.1563, 0.9559, 0.5995], ["H", "2i", 0.1664, 0.2692, 0.7718], ["H", "2i", 0.2086, 0.4144, 0.2717], ["H", "2i", 0.2903, 0.6762, 0.2792], ["H", "2i", 0.3075, 0.6819, 0.0591], ["H", "2i", 0.3054, 0.869, 0.15], ["H", "2i", 0.3527, 0.9714, 0.7982], ["H", "2i", 0.3536, 0.2998, 0.9712], ["H", "2i", 0.389, 0.2541, 0.5962], ["H", "2i", 0.4652, 0.1314, 1.0059], ["H", "2i", 0.4889, 0.6895, 0.6539], ["H", "2i", 0.4925, 0.0843, 0.6334], ["H", "2i", 0.4978, 0.5833, 0.2005], ["O", "2i", 0.0249, 0.406, 0.804], ["O", "2i", 0.1887, 0.0343, 0.1382], ["O", "2i", 0.2465, 0.5371, 0.9467], ["O", "2i", 0.2522, 0.7284, 0.5023], ["O", "2i", 0.3832, 0.5964, 0.6373], ["O", "2i", 0.3748, 0.1637, 0.3014], ["N", "2i", 0.2384, 0.161, 0.7336], ["N", "2i", 0.3888, 0.7673, 0.1276]], "relaxed_in": "r²SCAN+rVV10", "starting_structure": "a measured one from the Crystallography Open Database"}, "ground_state": {"method": "r²SCAN+rVV10", "program": "our DFT code", "energy_above_hull_meV_per_atom": 164, "magnetic_order": "none"}, "notes_on_the_results": {"notes": ["What a shell has below the lowest energy that is counted, as in the 2s bands of N, O and F, is left out, so its count can be short. That limit may run through a band here, so the marks and centres of H 1s and N 2p may depend on it."]}, "run_times": {"this_property": ["Our DFT code, r²SCAN+rVV10 single point with density of states (74 atoms, 36 k-points, 378-point k-mesh for the density of states): 5.4 min on 16 vCPUs (Intel Xeon)."]}}